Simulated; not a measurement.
{"material": "Ti₂In₅ on AlAs(001)", "family": "metallic compounds on III–V and II–VI semiconductors", "design": {"semiconductor": "AlAs", "face": "(001)", "contact": "Ti2In5"}, "name": "Ti₂In₅ on AlAs(001)", "semiconductor": "AlAs", "semiconductor_face": "(001)", "contact": "Ti2In5", "contact_structure": "relaxed from COD 7222709", "contact_space_group": "P4/mbm", "spin": "none, so any magnetic order is left out", "terminating_element": null, "segregated_element": null, "method": "Periodic cells of alternating semiconductor and contact, each with two interfaces and its own orientation of the contact, which takes the strain. The learned potential PET-MAD chose each cell's endings and arrangement. Our DFT code then relaxed all but the semiconductor's middle in r²SCAN (PAW, 480 eV). A barrier joins r²SCAN's Fermi level to the bulk's HSE06 band edges through the electrostatic potential in that middle, with spin–orbit coupling in the valence edge. It and the interface energy are means of the cell's two interfaces. The interface energy is against the bulk semiconductor and the strained contact, whose strain energy is the learned potential's, at the chemical potentials given, which are in the middle of any range that is left free, and against the pure element for any added atoms. That with no reservoir has each cell at the potentials that favour it least, of those that the two crystals allow. A relaxation has settled once its forces are under 0.12 eV/Å and the next step promises under 0.03 eV, or once they are under 0.35 eV/Å and two steps have gained under 0.03 eV.", "check_against_measurements": {"summary": "This method failed its comparison with measurements on such contacts. Against 47 published barriers of cleanly laid contacts on III–V crystals, nearly all pure metals and two on an antimony-covered face, it was 0.30 eV off (root mean square), and 0.19 eV too low on average. The difference between two contacts on one crystal was 0.22 eV off, which is worse than the 0.17 eV of predicting none, though the difference between two semiconductors under one metal did beat that. These compounds, the ordered alloys and interface energies are unchecked. So these values are this method's, and aren't known to be a real contact's.", "properties": {}}, "notes": ["arsenic's chemical potential is against its layers as r²SCAN relaxed them, which lie much further apart than in grey arsenic", "every interface is clean and at 0 K; the search lets the outer 3 to 4 Å of each crystal mix, which for a reactive metal can take up most or all of the contact, as that may be only 11 Å thick", "the search is short and can miss the lowest arrangement, and the barriers have no image lowering or band bending", "the k-mesh is shifted to leave out the zone's centre, so states at a band's very edge aren't sampled; a negative barrier means that the Fermi level lies in the band, and its size is rough", "VASP supplied the band edges' small steps from the k-mesh to the true extrema, and the spin–orbit shift"], "caution": "Some of these results are doubtful; see the notes after them.", "electron_barrier_eV": 0.71, "hole_barrier_eV": 1.28, "hse06_band_gap_eV": 1.99, "interface_energy_J_per_m2": 0.91, "interface_energy_with_no_reservoir_J_per_m2": 1.35, "values_are": "means over the cells", "cells_without_a_result": 0, "barrier_standard_error_eV": 0.1, "barrier_standard_error_is": "from the 0.14 eV by which such a contact's cells usually scatter", "chemical_potentials_against_the_elements_eV": {"Al": -0.63, "As": -0.63, "Ti": -0.43, "In": -0.17}, "cells": [{"contact_face": "(110)", "contact_strains_percent": [-0.0, -5.0], "area_angstrom2": 80.6, "formula": "Al40As45In44Ti20", "electron_barrier_eV": 0.73, "hole_barrier_eV": 1.26, "interface_energy_J_per_m2": 0.79, "k_mesh": [6, 2, 1], "largest_force_eV_per_angstrom": 0.065, "relaxation_settled": true, "thickest_mixed_layer_angstrom": 0.0, "contact_atoms": 64, "contact_atoms_over_3.6_angstrom_from_the_semiconductors": 47, "structure_from_the_learned_potential": {"lattice_angstrom": [[4.014, 4.014, 0.0], [-12.041, 8.028, 0.0], [3.737, -0.232, 40.96]], "species": ["In", "Ti", "In", "Ti", "In", "In", "In", "In", "In", "In", "Ti", "Ti", "Ti", "Ti", "In", "In", "In", "In", "As", "As", "As", "As", "As", "Al", "Al", "Al", "Al", "Al", "As", "As", "As", "As", "As", "Al", "Al", "Al", "Al", "Al", "As", "As", "As", "As", "As", "Al", "Al", "Al", "Al", "Al", "As", "As", "As", "As", "As", "Al", "Al", "Al", "Al", "Al", "As", "As", "As", "As", "As", "Al", "Al", "Al", "Al", "Al", "As", "As", "As", "As", "As", "Al", "Al", "Al", "Al", "Al", "As", "As", "As", "As", "As", "Al", "Al", "Al", "Al", "Al", "As", "As", "As", "As", "As", "Al", "Al", "Al", "Al", "Al", "As", "As", "As", "As", "As", "In", "In", "In", "In", "Ti", "Ti", "Ti", "Ti", "In", "In", "In", "In", "Ti", "In", "In", "Ti", "In", "In", "Ti", "Ti", "In", "In", "In", "In", "In", "In", "In", "In", "Ti", "Ti", "Ti", "Ti", "In", "In", "In", "In", "In", "In", "In", "In", "In", "In", "In", "In", "Ti", "Ti"], "cartesian_positions_angstrom": [[-6.021, 8.206, -15.88], [-0.796, 1.087, -15.908], [-5.759, 3.932, -15.857], [1.199, 3.138, -15.79], [-3.732, 5.925, -15.751], [-8.088, 6.252, -15.752], [-8.04, 10.268, -15.241], [0.408, 5.861, -15.072], [-1.616, 3.784, -14.933], [-10.338, 8.613, -14.443], [-4.072, 4.179, -13.328], [-7.768, 7.936, -13.34], [-5.789, 9.969, -13.247], [-2.044, 6.186, -13.239], [-5.004, 7.177, -13.193], [-6.845, 4.945, -13.187], [3.023, 4.069, -13.038], [0.1, 3.849, -12.697], [-8.025, 9.914, -11.65], [0.003, 6.272, -11.5], [-8.084, 6.453, -11.286], [-3.877, 5.636, -11.266], [-0.059, 1.788, -11.217], [-9.966, 9.929, -10.013], [-6.129, 10.026, -10.008], [-5.991, 6.05, -9.965], [-1.899, 6.079, -9.917], [-2.065, 2.029, -9.909], [1.95, 3.945, -8.579], [-5.987, 8.056, -8.553], [-10.041, 7.974, -8.529], [-5.998, 4.063, -8.523], [-1.989, 4.039, -8.516], [3.97, 3.998, -7.131], [-8.01, 8.017, -7.127], [-3.998, 4.065, -7.076], [-3.997, 8.063, -7.104], [0.009, 3.965, -7.071], [-0.001, 1.956, -5.673], [-8.027, 6.038, -5.673], [-8.027, 10.019, -5.679], [0.0, 6.025, -5.688], [-4.01, 6.073, -5.668], [-6.021, 10.034, -4.257], [-2.007, 6.021, -4.257], [-6.021, 6.021, -4.257], [-10.034, 10.034, -4.257], [-2.007, 2.007, -4.257], [-10.034, 8.028, -2.838], [-2.007, 8.028, -2.838], [-6.021, 8.028, -2.838], [2.007, 4.014, -2.838], [-2.007, 4.014, -2.838], [-4.014, 8.028, -1.419], [0.0, 4.014, -1.419], [-4.014, 4.014, -1.419], [-8.028, 8.028, -1.419], [4.014, 4.014, -1.419], [-8.028, 6.021, 0.0], [0.0, 6.021, 0.0], [-4.014, 6.021, 0.0], [-8.028, 10.034, 0.0], [0.0, 2.007, 0.0], [-2.007, 6.021, 1.419], [2.007, 2.007, 1.419], [-2.007, 2.007, 1.419], [-6.021, 6.021, 1.419], [-6.021, 10.034, 1.419], [-2.007, 8.028, 2.838], [2.007, 4.014, 2.838], [-2.007, 4.014, 2.838], [-6.021, 8.028, 2.838], [-10.034, 8.028, 2.838], [0.0, 4.014, 4.257], [-8.028, 8.028, 4.257], [4.014, 4.014, 4.257], [-4.014, 4.014, 4.257], [-4.014, 8.028, 4.257], [-0.032, 6.019, 5.674], [-7.997, 10.036, 5.67], [-0.004, 2.008, 5.687], [-4.015, 6.019, 5.668], [-8.015, 6.022, 5.673], [-9.99, 10.019, 7.072], [-2.046, 1.995, 7.084], [-2.027, 6.015, 7.098], [-6.001, 6.005, 7.107], [-6.012, 10.062, 7.112], [1.978, 3.993, 8.501], [-5.98, 8.024, 8.526], [-2.041, 4.007, 8.519], [-2.018, 8.009, 8.55], [-9.985, 8.065, 8.579], [-0.03, 0.068, 9.909], [-0.048, 3.894, 9.926], [-4.032, 3.987, 9.958], [-4.008, 8.121, 9.985], [-7.931, 7.957, 9.996], [-7.823, 10.093, 11.192], [0.373, 5.889, 11.249], [-4.464, 6.069, 11.265], [-0.225, 1.993, 11.52], [-7.91, 6.007, 11.609], [-9.837, 9.874, 12.75], [-10.088, 6.952, 13.017], [-1.191, 7.011, 13.156], [-2.968, 4.833, 13.181], [-0.192, 4.053, 13.216], [-3.986, 7.798, 13.215], [-2.195, 2.066, 13.312], [-5.955, 5.754, 13.314], [-6.646, 8.312, 14.418], [2.176, 3.635, 14.926], [0.107, 1.602, 15.071], [-8.29, 6.005, 15.246], [-9.206, 8.829, 15.732], [0.061, 5.756, 15.729], [-4.28, 6.085, 15.733], [-7.156, 10.833, 15.862], [-1.951, 3.76, 15.845], [-2.206, 8.018, 15.85], [-4.102, 3.861, 17.875], [-2.098, 5.871, 17.869], [-9.049, 6.725, 17.964], [-6.987, 8.675, 17.818], [0.759, 0.947, 17.937], [2.745, 2.966, 17.888], [-6.906, 4.636, 18.807], [-4.886, 6.631, 18.786], [-1.324, 3.06, 18.806], [0.671, 5.079, 18.799], [-7.323, 7.063, 20.451], [-5.324, 9.06, 20.472], [1.112, 2.636, 20.461], [-0.901, 0.622, 20.474], [-3.117, 4.856, 20.469], [-1.101, 6.853, 20.469], [-10.138, 7.86, 20.469], [-8.114, 9.85, 20.466], [-1.328, 3.058, 22.136], [0.667, 5.077, 22.138], [-6.912, 4.627, 22.122], [-4.896, 6.624, 22.151], [0.785, 0.973, 23.001], [2.782, 2.999, 23.042], [-8.994, 6.764, 22.968], [-6.937, 8.724, 23.106], [-2.123, 5.842, 23.061], [-4.132, 3.837, 23.066]]}, "structure_relaxed_in_r2scan": {"lattice_angstrom": [[4.014, 4.014, 0.0], [-12.041, 8.028, 0.0], [3.797, -0.239, 40.829]], "species": ["In", "Ti", "In", "Ti", "In", "In", "In", "In", "In", "In", "Ti", "Ti", "Ti", "Ti", "In", "In", "In", "In", "As", "As", "As", "As", "As", "Al", "Al", "Al", "Al", "Al", "As", "As", "As", "As", "As", "Al", "Al", "Al", "Al", "Al", "As", "As", "As", "As", "As", "Al", "Al", "Al", "Al", "Al", "As", "As", "As", "As", "As", "Al", "Al", "Al", "Al", "Al", "As", "As", "As", "As", "As", "Al", "Al", "Al", "Al", "Al", "As", "As", "As", "As", "As", "Al", "Al", "Al", "Al", "Al", "As", "As", "As", "As", "As", "Al", "Al", "Al", "Al", "Al", "As", "As", "As", "As", "As", "Al", "Al", "Al", "Al", "Al", "As", "As", "As", "As", "As", "In", "In", "In", "In", "Ti", "Ti", "Ti", "Ti", "In", "In", "In", "In", "Ti", "In", "In", "Ti", "In", "In", "Ti", "Ti", "In", "In", "In", "In", "In", "In", "In", "In", "Ti", "Ti", "Ti", "Ti", "In", "In", "In", "In", "In", "In", "In", "In", "In", "In", "In", "In", "Ti", "Ti"], "cartesian_positions_angstrom": [[-6.072, 8.231, -15.82], [-0.865, 1.128, -15.815], [-5.784, 3.922, -15.828], [1.125, 3.139, -15.748], [-3.833, 5.994, -15.661], [-8.055, 6.19, -15.654], [-8.06, 10.273, -15.231], [0.31, 5.895, -15.122], [-1.669, 3.764, -14.799], [-10.274, 8.558, -14.589], [-4.126, 4.204, -13.298], [-7.784, 7.919, -13.275], [-5.794, 9.966, -13.213], [-2.112, 6.202, -13.228], [-5.046, 7.199, -13.111], [-6.863, 4.936, -13.106], [3.309, 4.129, -12.985], [0.408, 3.812, -12.824], [-8.023, 9.909, -11.581], [0.015, 6.21, -11.547], [-8.072, 6.438, -11.22], [-3.906, 5.66, -11.224], [-0.033, 1.893, -11.154], [-9.963, 9.962, -9.957], [-6.119, 10.024, -9.966], [-5.99, 6.033, -9.929], [-1.879, 6.067, -9.941], [-2.086, 2.055, -9.909], [1.99, 3.991, -8.565], [-6.008, 8.04, -8.524], [-10.032, 7.998, -8.507], [-6.022, 4.035, -8.509], [-1.998, 4.053, -8.504], [3.993, 4.03, -7.118], [-8.019, 8.011, -7.1], [-4.012, 4.04, -7.093], [-4.013, 8.038, -7.094], [0.013, 3.984, -7.099], [-0.002, 1.997, -5.668], [-8.022, 6.021, -5.669], [-8.031, 10.039, -5.695], [0.006, 6.019, -5.694], [-4.017, 6.035, -5.67], [-6.021, 10.034, -4.257], [-2.007, 6.021, -4.257], [-6.021, 6.021, -4.257], [-10.034, 10.034, -4.257], [-2.007, 2.007, -4.257], [-10.034, 8.028, -2.838], [-2.007, 8.028, -2.838], [-6.021, 8.028, -2.838], [2.007, 4.014, -2.838], [-2.007, 4.014, -2.838], [-4.014, 8.028, -1.419], [0.0, 4.014, -1.419], [-4.014, 4.014, -1.419], [-8.028, 8.028, -1.419], [4.014, 4.014, -1.419], [-8.028, 6.021, 0.0], [0.0, 6.021, 0.0], [-4.014, 6.021, 0.0], [-8.028, 10.034, 0.0], [0.0, 2.007, 0.0], [-2.007, 6.021, 1.419], [2.007, 2.007, 1.419], [-2.007, 2.007, 1.419], [-6.021, 6.021, 1.419], [-6.021, 10.034, 1.419], [-2.007, 8.028, 2.838], [2.007, 4.014, 2.838], [-2.007, 4.014, 2.838], [-6.021, 8.028, 2.838], [-10.034, 8.028, 2.838], [0.0, 4.014, 4.257], [-8.028, 8.028, 4.257], [4.014, 4.014, 4.257], [-4.014, 4.014, 4.257], [-4.014, 8.028, 4.257], [-0.012, 6.023, 5.672], [-8.014, 10.037, 5.67], [0.004, 2.0, 5.697], [-4.011, 6.014, 5.671], [-8.029, 6.024, 5.697], [-10.001, 10.021, 7.103], [-2.031, 2.001, 7.098], [-2.014, 6.014, 7.098], [-6.002, 6.008, 7.104], [-6.034, 10.054, 7.124], [1.971, 4.002, 8.513], [-5.987, 8.021, 8.511], [-2.024, 4.01, 8.518], [-2.018, 8.008, 8.531], [-10.006, 8.044, 8.571], [-0.042, 0.079, 9.916], [-0.044, 3.876, 9.954], [-4.025, 3.976, 9.937], [-4.002, 8.114, 9.977], [-7.949, 7.949, 9.966], [-7.902, 10.067, 11.16], [0.365, 5.905, 11.235], [-4.433, 6.054, 11.234], [-0.177, 1.981, 11.566], [-7.899, 6.006, 11.59], [-9.802, 9.617, 12.842], [-10.141, 6.721, 12.996], [-1.185, 7.03, 13.119], [-2.941, 4.837, 13.132], [-0.192, 4.096, 13.24], [-3.951, 7.779, 13.23], [-2.202, 2.095, 13.314], [-5.919, 5.757, 13.292], [-6.567, 8.249, 14.601], [2.219, 3.65, 14.841], [0.117, 1.642, 15.117], [-8.273, 6.025, 15.246], [-9.184, 8.869, 15.758], [0.015, 5.816, 15.674], [-4.196, 6.018, 15.678], [-7.173, 10.864, 15.832], [-1.916, 3.74, 15.843], [-2.222, 8.05, 15.838], [-4.103, 3.887, 17.835], [-2.098, 5.884, 17.829], [-9.049, 6.767, 17.937], [-7.002, 8.732, 17.818], [0.788, 0.951, 17.929], [2.738, 3.006, 17.852], [-6.922, 4.671, 18.772], [-4.87, 6.633, 18.799], [-1.313, 3.074, 18.783], [0.652, 5.124, 18.793], [-7.323, 7.095, 20.423], [-5.344, 9.073, 20.425], [1.113, 2.664, 20.422], [-0.915, 0.637, 20.428], [-3.082, 4.835, 20.424], [-1.146, 6.913, 20.423], [-10.144, 7.88, 20.421], [-8.133, 9.883, 20.429], [-1.324, 3.06, 22.067], [0.638, 5.111, 22.058], [-6.933, 4.66, 22.072], [-4.883, 6.624, 22.054], [0.804, 0.961, 22.915], [2.759, 3.029, 23.002], [-9.036, 6.783, 22.907], [-6.98, 8.744, 23.031], [-2.134, 5.859, 23.013], [-4.137, 3.858, 23.014]]}}, {"contact_face": "(100)", "contact_strains_percent": [-1.0, -5.0], "area_angstrom2": 112.8, "formula": "Al56As63In69Ti33", "electron_barrier_eV": 0.69, "hole_barrier_eV": 1.3, "interface_energy_J_per_m2": 1.03, "rough_electron_barriers_at_the_semiconductors_upper_and_lower_faces_from_the_field_in_its_middle_eV": [0.76, 0.63], "k_mesh": [6, 2, 1], "largest_force_eV_per_angstrom": 0.056, "relaxation_settled": true, "thickest_mixed_layer_angstrom": 0.1, "contact_atoms": 102, "contact_atoms_over_3.6_angstrom_from_the_semiconductors": 68, "structure_from_the_learned_potential": {"lattice_angstrom": [[4.014, 4.014, 0.0], [-16.055, 12.041, 0.0], [-4.636, 4.561, 42.498]], "species": ["In", "In", "In", "In", "In", "In", "In", "In", "Ti", "Ti", "In", "In", "Ti", "Ti", "In", "In", "In", "In", "In", "In", "Ti", "Ti", "Ti", "Ti", "Ti", "As", "As", "As", "As", "As", "As", "As", "Al", "Al", "Al", "Al", "Al", "Al", "Al", "As", "As", "As", "As", "As", "As", "As", "Al", "Al", "Al", "Al", "Al", "Al", "Al", "As", "As", "As", "As", "As", "As", "As", "Al", "Al", "Al", "Al", "Al", "Al", "Al", "As", "As", "As", "As", "As", "As", "As", "Al", "Al", "Al", "Al", "Al", "Al", "Al", "As", "As", "As", "As", "As", "As", "As", "Al", "Al", "Al", "Al", "Al", "Al", "Al", "As", "As", "As", "As", "As", "As", "As", "Al", "Al", "Al", "Al", "Al", "Al", "Al", "As", "As", "As", "As", "As", "As", "As", "Al", "Al", "Al", "Al", "Al", "Al", "Al", "As", "As", "As", "As", "As", "As", "As", "Al", "Al", "Al", "Al", "Al", "Al", "As", "As", "Al", "As", "As", "As", "In", "As", "As", "Ti", "Ti", "Ti", "Ti", "In", "Ti", "In", "In", "In", "Ti", "In", "In", "In", "Ti", "Ti", "In", "In", "In", "In", "In", "In", "In", "In", "In", "In", "In", "In", "In", "Ti", "Ti", "Ti", "Ti", "In", "In", "In", "In", "In", "In", "In", "In", "Ti", "Ti", "Ti", "Ti", "In", "In", "In", "In", "In", "In", "In", "In", "In", "In", "In", "In", "Ti", "Ti", "Ti", "Ti", "In", "In", "In", "In", "In", "In", "In", "In", "Ti", "Ti", "Ti", "Ti", "In", "In", "In", "In"], "cartesian_positions_angstrom": [[-1.217, 3.286, -16.308], [0.829, 5.254, -16.33], [-10.121, 8.141, -15.976], [-8.188, 10.222, -15.831], [-10.33, 12.407, -15.607], [-3.348, 5.446, -15.569], [-1.173, 7.276, -15.566], [-12.299, 10.355, -15.476], [-0.939, 1.029, -14.448], [1.029, 3.019, -14.461], [-12.233, 14.319, -14.489], [-3.058, 9.095, -13.745], [-6.047, 10.084, -13.649], [-8.062, 8.07, -13.673], [-5.227, 7.269, -13.724], [-14.334, 12.407, -13.807], [-1.637, 3.713, -13.407], [-9.015, 11.108, -13.125], [0.529, 5.53, -13.31], [-10.825, 8.837, -13.117], [-11.739, 11.848, -12.994], [-4.338, 4.422, -13.004], [-9.76, 13.844, -12.908], [-2.308, 6.434, -12.892], [2.643, 3.583, -12.175], [0.013, 1.902, -11.805], [-8.168, 6.401, -11.576], [-7.855, 9.461, -11.404], [-11.84, 13.786, -11.274], [-4.133, 6.217, -11.227], [-0.295, 6.743, -11.118], [-11.996, 10.245, -11.073], [-2.056, 2.104, -10.174], [-6.218, 6.089, -10.007], [-14.061, 13.909, -10.07], [-5.965, 10.013, -9.968], [-9.861, 9.94, -9.919], [-9.993, 13.939, -9.726], [-2.19, 6.078, -9.756], [1.998, 4.019, -8.755], [-2.002, 3.98, -8.549], [-6.026, 8.034, -8.517], [-10.033, 7.966, -8.504], [-2.087, 8.146, -8.48], [-14.055, 12.035, -8.509], [-9.951, 11.912, -8.436], [0.03, 4.021, -7.172], [3.958, 4.032, -7.162], [-4.034, 4.023, -7.117], [-8.022, 8.023, -7.09], [-12.023, 12.032, -7.09], [-4.057, 8.039, -7.046], [-7.978, 12.021, -7.026], [-12.042, 10.04, -5.669], [-4.021, 10.047, -5.662], [-8.023, 10.009, -5.656], [0.003, 6.013, -5.72], [-4.007, 6.011, -5.68], [-12.046, 14.069, -5.717], [-0.002, 2.016, -5.727], [-6.021, 10.034, -4.257], [-2.007, 6.021, -4.257], [-6.021, 6.021, -4.257], [2.007, 2.007, -4.257], [-2.007, 2.007, -4.257], [-10.034, 10.034, -4.257], [-10.034, 14.048, -4.257], [-10.034, 8.028, -2.838], [-2.007, 8.028, -2.838], [-6.021, 8.028, -2.838], [2.007, 4.014, -2.838], [-2.007, 4.014, -2.838], [-10.034, 12.041, -2.838], [-14.048, 12.041, -2.838], [-4.014, 8.028, -1.419], [0.0, 4.014, -1.419], [-4.014, 4.014, -1.419], [-12.041, 12.041, -1.419], [4.014, 4.014, -1.419], [-8.028, 8.028, -1.419], [-8.028, 12.041, -1.419], [-4.014, 10.034, 0.0], [0.0, 6.021, 0.0], [-4.014, 6.021, 0.0], [-12.041, 14.048, 0.0], [0.0, 2.007, 0.0], [-8.028, 10.034, 0.0], [-12.041, 10.034, 0.0], [-2.007, 6.021, 1.419], [2.007, 2.007, 1.419], [-2.007, 2.007, 1.419], [-10.034, 10.034, 1.419], [-10.034, 14.048, 1.419], [-6.021, 6.021, 1.419], [-6.021, 10.034, 1.419], [-2.007, 8.028, 2.838], [2.007, 4.014, 2.838], [-2.007, 4.014, 2.838], [-10.034, 12.041, 2.838], [-14.048, 12.041, 2.838], [-6.021, 8.028, 2.838], [-10.034, 8.028, 2.838], [0.0, 4.014, 4.257], [-12.041, 12.041, 4.257], [4.014, 4.014, 4.257], [-8.028, 8.028, 4.257], [-8.028, 12.041, 4.257], [-4.014, 4.014, 4.257], [-4.014, 8.028, 4.257], [0.031, 6.012, 5.756], [-12.039, 14.054, 5.705], [-0.001, 2.013, 5.757], [-8.019, 10.027, 5.644], [-12.035, 10.035, 5.659], [-4.011, 6.012, 5.665], [-4.057, 10.044, 5.636], [-6.06, 6.079, 6.988], [-10.018, 9.991, 7.028], [-6.038, 10.046, 7.065], [-10.006, 14.029, 7.081], [-2.032, 5.991, 7.12], [2.034, 2.086, 7.18], [-1.985, 1.961, 7.274], [-2.268, 8.111, 8.359], [-9.872, 11.962, 8.44], [-13.947, 12.049, 8.477], [-6.133, 8.036, 8.465], [-10.032, 8.022, 8.492], [-2.027, 4.023, 8.635], [2.098, 3.99, 8.797], [-4.264, 4.043, 9.592], [-11.902, 11.884, 9.731], [-4.183, 8.242, 9.88], [-7.949, 11.835, 9.978], [-8.072, 8.093, 9.946], [-15.833, 12.052, 10.001], [-3.949, 6.081, 10.972], [-11.331, 13.805, 11.09], [-1.732, 3.972, 11.154], [-11.858, 9.912, 11.172], [-0.284, 6.232, 11.22], [-4.615, 10.226, 11.388], [1.488, 4.185, 11.573], [-7.654, 9.893, 11.557], [-0.25, 1.934, 11.803], [-4.214, 4.278, 12.803], [-11.627, 11.708, 12.843], [-2.275, 6.236, 12.879], [-9.624, 13.679, 12.958], [-2.95, 8.995, 13.042], [-8.003, 7.975, 13.63], [-5.24, 7.212, 13.102], [-14.359, 12.342, 13.332], [-12.491, 14.451, 13.384], [-6.003, 9.98, 13.66], [-10.806, 8.794, 13.66], [-8.983, 10.964, 13.73], [-1.779, 3.757, 14.147], [-1.012, 0.996, 14.316], [0.958, 2.961, 14.333], [0.276, 5.726, 14.125], [-3.75, 5.752, 15.409], [-10.801, 12.845, 15.537], [-1.62, 7.64, 15.509], [-12.626, 10.665, 15.519], [-14.799, 12.753, 16.222], [-5.946, 7.914, 15.951], [-12.888, 14.856, 16.305], [-3.814, 9.8, 15.766], [-0.786, 2.774, 16.848], [-8.014, 10.041, 16.446], [1.133, 4.868, 16.864], [-9.87, 7.88, 16.555], [-3.587, 7.58, 17.791], [-10.581, 14.575, 18.074], [-5.586, 5.574, 17.791], [-12.578, 12.566, 18.063], [-2.754, 4.736, 18.206], [-9.783, 11.776, 18.283], [-0.764, 6.758, 18.297], [-11.772, 9.751, 18.255], [0.781, 1.217, 19.167], [-6.278, 8.28, 18.919], [2.788, 3.224, 19.226], [-8.29, 6.278, 18.798], [-0.023, 4.017, 19.444], [-7.064, 11.076, 19.262], [-2.025, 2.017, 19.443], [-9.072, 9.069, 19.258], [-4.394, 6.386, 20.462], [-11.417, 13.408, 20.746], [-2.4, 8.405, 20.458], [-13.419, 11.396, 20.716], [-2.292, 4.286, 21.2], [-9.313, 11.319, 21.222], [-0.286, 6.294, 21.203], [-11.326, 9.319, 21.214], [-0.19, 2.193, 21.962], [-7.228, 9.234, 21.731], [1.822, 4.194, 21.973], [-9.239, 7.231, 21.695], [-2.57, 6.564, 22.946], [-9.56, 13.57, 23.175], [-4.57, 4.565, 22.947], [-11.568, 11.562, 23.172], [-5.363, 7.354, 23.27], [-12.352, 14.348, 23.634], [-3.379, 9.384, 23.21], [-14.359, 12.34, 23.55], [-1.83, 3.828, 24.178], [-8.872, 10.871, 24.18], [0.171, 5.84, 24.133], [-10.868, 8.854, 24.165], [0.993, 2.998, 24.632], [-6.064, 10.074, 24.37], [-1.011, 1.0, 24.632], [-8.071, 8.058, 24.362], [-3.738, 5.738, 25.628], [-10.734, 12.752, 25.878], [-1.785, 7.796, 25.475], [-12.619, 10.626, 26.019]]}, "structure_relaxed_in_r2scan": {"lattice_angstrom": [[4.014, 4.014, 0.0], [-16.055, 12.041, 0.0], [-4.603, 4.479, 42.382]], "species": ["In", "In", "In", "In", "In", "In", "In", "In", "Ti", "Ti", "In", "In", "Ti", "Ti", "In", "In", "In", "In", "In", "In", "Ti", "Ti", "Ti", "Ti", "Ti", "As", "As", "As", "As", "As", "As", "As", "Al", "Al", "Al", "Al", "Al", "Al", "Al", "As", "As", "As", "As", "As", "As", "As", "Al", "Al", "Al", "Al", "Al", "Al", "Al", "As", "As", "As", "As", "As", "As", "As", "Al", "Al", "Al", "Al", "Al", "Al", "Al", "As", "As", "As", "As", "As", "As", "As", "Al", "Al", "Al", "Al", "Al", "Al", "Al", "As", "As", "As", "As", "As", "As", "As", "Al", "Al", "Al", "Al", "Al", "Al", "Al", "As", "As", "As", "As", "As", "As", "As", "Al", "Al", "Al", "Al", "Al", "Al", "Al", "As", "As", "As", "As", "As", "As", "As", "Al", "Al", "Al", "Al", "Al", "Al", "Al", "As", "As", "As", "As", "As", "As", "As", "Al", "Al", "Al", "Al", "Al", "Al", "As", "As", "Al", "As", "As", "As", "In", "As", "As", "Ti", "Ti", "Ti", "Ti", "In", "Ti", "In", "In", "In", "Ti", "In", "In", "In", "Ti", "Ti", "In", "In", "In", "In", "In", "In", "In", "In", "In", "In", "In", "In", "In", "Ti", "Ti", "Ti", "Ti", "In", "In", "In", "In", "In", "In", "In", "In", "Ti", "Ti", "Ti", "Ti", "In", "In", "In", "In", "In", "In", "In", "In", "In", "In", "In", "In", "Ti", "Ti", "Ti", "Ti", "In", "In", "In", "In", "In", "In", "In", "In", "Ti", "Ti", "Ti", "Ti", "In", "In", "In", "In"], "cartesian_positions_angstrom": [[-1.225, 3.386, -16.197], [0.835, 5.346, -16.235], [-10.167, 8.251, -16.08], [-8.262, 10.36, -15.942], [-10.431, 12.486, -15.565], [-3.298, 5.541, -15.559], [-1.12, 7.372, -15.526], [-12.277, 10.301, -15.461], [-0.918, 1.083, -14.381], [1.039, 3.073, -14.369], [-12.279, 14.37, -14.225], [-3.031, 9.259, -13.887], [-5.978, 10.116, -13.994], [-8.002, 8.104, -13.974], [-5.174, 7.389, -13.771], [-14.278, 12.353, -13.9], [-1.637, 3.846, -13.31], [-8.962, 10.954, -13.164], [0.574, 5.617, -13.192], [-10.811, 8.747, -13.203], [-11.689, 11.715, -12.976], [-4.352, 4.601, -12.989], [-9.682, 13.743, -12.922], [-2.342, 6.614, -12.923], [2.547, 3.806, -11.947], [0.116, 1.994, -11.875], [-8.158, 6.657, -11.464], [-7.879, 9.226, -11.313], [-11.905, 13.776, -11.358], [-4.141, 6.454, -11.186], [-0.367, 6.944, -11.095], [-11.963, 10.128, -11.059], [-2.127, 2.084, -10.302], [-6.174, 6.098, -9.949], [-14.066, 13.865, -10.05], [-5.976, 9.98, -9.92], [-9.888, 9.867, -9.863], [-10.036, 13.911, -9.798], [-2.206, 6.063, -9.787], [2.014, 4.0, -8.769], [-1.99, 3.94, -8.604], [-6.002, 8.027, -8.434], [-10.064, 7.92, -8.426], [-2.072, 8.126, -8.457], [-14.07, 11.981, -8.513], [-9.973, 11.897, -8.453], [0.034, 4.005, -7.211], [3.946, 4.015, -7.168], [-3.998, 4.002, -7.135], [-8.027, 8.01, -7.061], [-12.036, 12.016, -7.102], [-4.024, 8.024, -7.009], [-8.022, 12.016, -7.008], [-12.048, 10.037, -5.658], [-4.014, 10.038, -5.636], [-8.034, 10.005, -5.639], [0.005, 5.993, -5.722], [-4.0, 5.984, -5.668], [-12.047, 14.054, -5.712], [-0.0, 2.012, -5.727], [-6.021, 10.034, -4.257], [-2.007, 6.021, -4.257], [-6.021, 6.021, -4.257], [2.007, 2.007, -4.257], [-2.007, 2.007, -4.257], [-10.034, 10.034, -4.257], [-10.034, 14.048, -4.257], [-10.034, 8.028, -2.838], [-2.007, 8.028, -2.838], [-6.021, 8.028, -2.838], [2.007, 4.014, -2.838], [-2.007, 4.014, -2.838], [-10.034, 12.041, -2.838], [-14.048, 12.041, -2.838], [-4.014, 8.028, -1.419], [0.0, 4.014, -1.419], [-4.014, 4.014, -1.419], [-12.041, 12.041, -1.419], [4.014, 4.014, -1.419], [-8.028, 8.028, -1.419], [-8.028, 12.041, -1.419], [-4.014, 10.034, 0.0], [0.0, 6.021, 0.0], [-4.014, 6.021, 0.0], [-12.041, 14.048, 0.0], [0.0, 2.007, 0.0], [-8.028, 10.034, 0.0], [-12.041, 10.034, 0.0], [-2.007, 6.021, 1.419], [2.007, 2.007, 1.419], [-2.007, 2.007, 1.419], [-10.034, 10.034, 1.419], [-10.034, 14.048, 1.419], [-6.021, 6.021, 1.419], [-6.021, 10.034, 1.419], [-2.007, 8.028, 2.838], [2.007, 4.014, 2.838], [-2.007, 4.014, 2.838], [-10.034, 12.041, 2.838], [-14.048, 12.041, 2.838], [-6.021, 8.028, 2.838], [-10.034, 8.028, 2.838], [0.0, 4.014, 4.257], [-12.041, 12.041, 4.257], [4.014, 4.014, 4.257], [-8.028, 8.028, 4.257], [-8.028, 12.041, 4.257], [-4.014, 4.014, 4.257], [-4.014, 8.028, 4.257], [0.015, 6.009, 5.753], [-12.047, 14.057, 5.696], [-0.01, 2.018, 5.755], [-8.027, 10.034, 5.624], [-12.051, 10.042, 5.643], [-4.016, 6.009, 5.651], [-4.069, 10.035, 5.618], [-6.071, 6.037, 6.967], [-10.03, 10.024, 7.001], [-6.052, 10.038, 7.051], [-10.015, 14.055, 7.085], [-2.055, 5.981, 7.134], [2.034, 2.103, 7.193], [-2.0, 1.949, 7.294], [-2.305, 8.097, 8.374], [-9.89, 11.983, 8.426], [-13.954, 12.067, 8.485], [-6.172, 7.998, 8.4], [-10.04, 8.048, 8.424], [-2.089, 4.016, 8.636], [2.076, 3.992, 8.823], [-4.315, 4.021, 9.649], [-11.915, 11.909, 9.76], [-4.256, 8.183, 9.858], [-7.942, 11.88, 9.932], [-8.1, 8.065, 9.907], [-15.843, 12.059, 10.018], [-4.057, 6.082, 11.018], [-11.234, 13.826, 11.081], [-1.8, 4.009, 11.16], [-11.653, 9.93, 11.145], [-0.303, 6.189, 11.246], [-4.863, 10.183, 11.308], [1.548, 4.204, 11.679], [-7.423, 9.892, 11.46], [-0.22, 1.969, 11.81], [-4.318, 4.278, 12.839], [-11.525, 11.668, 12.912], [-2.351, 6.282, 12.894], [-9.504, 13.677, 12.94], [-3.12, 9.029, 13.066], [-7.999, 8.038, 13.988], [-5.348, 7.214, 13.203], [-14.328, 12.362, 13.281], [-12.455, 14.463, 13.343], [-5.994, 10.037, 13.966], [-10.716, 8.844, 13.704], [-8.867, 11.007, 13.921], [-1.818, 3.776, 14.118], [-1.008, 1.025, 14.327], [0.948, 2.967, 14.335], [0.246, 5.733, 14.155], [-3.778, 5.72, 15.43], [-10.771, 12.885, 15.505], [-1.64, 7.608, 15.52], [-12.61, 10.714, 15.528], [-14.785, 12.773, 16.176], [-5.853, 7.863, 16.051], [-12.833, 14.837, 16.247], [-3.73, 9.756, 15.865], [-0.821, 2.802, 16.808], [-7.891, 9.946, 16.577], [1.178, 4.814, 16.841], [-9.79, 7.835, 16.603], [-3.538, 7.543, 17.839], [-10.522, 14.57, 18.014], [-5.542, 5.534, 17.852], [-12.528, 12.552, 18.009], [-2.731, 4.719, 18.22], [-9.73, 11.775, 18.224], [-0.714, 6.716, 18.234], [-11.712, 9.742, 18.243], [0.795, 1.211, 19.096], [-6.24, 8.265, 18.954], [2.798, 3.222, 19.14], [-8.232, 6.244, 18.878], [-0.017, 4.004, 19.413], [-7.014, 11.063, 19.278], [-2.017, 2.008, 19.41], [-9.025, 9.056, 19.277], [-4.344, 6.342, 20.468], [-11.362, 13.392, 20.629], [-2.317, 8.328, 20.452], [-13.333, 11.349, 20.602], [-2.292, 4.284, 21.167], [-9.302, 11.336, 21.162], [-0.287, 6.29, 21.165], [-11.278, 9.299, 21.182], [-0.227, 2.209, 21.883], [-7.248, 9.288, 21.752], [1.758, 4.236, 21.893], [-9.216, 7.242, 21.716], [-2.558, 6.548, 22.956], [-9.547, 13.583, 23.073], [-4.549, 4.554, 22.955], [-11.554, 11.578, 23.074], [-5.346, 7.361, 23.262], [-12.36, 14.37, 23.456], [-3.341, 9.37, 23.213], [-14.356, 12.352, 23.403], [-1.842, 3.821, 24.109], [-8.857, 10.903, 24.107], [0.154, 5.838, 24.087], [-10.836, 8.868, 24.109], [0.969, 3.005, 24.496], [-6.036, 10.094, 24.348], [-1.031, 1.008, 24.484], [-8.041, 8.081, 24.338], [-3.743, 5.75, 25.571], [-10.769, 12.801, 25.744], [-1.742, 7.757, 25.505], [-12.684, 10.701, 25.784]]}}], "notes_on_the_results": {"notes": ["in cells 1 and 2 the two interfaces together are rich in the semiconductor's anions, as the search could choose among a face's endings and add atoms; a real contact with fewer to draw on could have another barrier", "the search could add or remove atoms at the chemical potentials given, as if from a reservoir, and the interface energy includes what that gained; had the two crystals been their only source, with pure elements left over, the same cells would give 1.35 J/m², or less if those elements reacted in turn"]}, "run_times": ["structure search with the learned potential PET-MAD, 2 runs (149 to 221 atoms): 872 to 1,207 s each on 16 vCPUs (AMD EPYC).", "r²SCAN relaxation in our DFT code (149 atoms): 337 s on 16 vCPUs (AMD EPYC).", "r²SCAN single point in our DFT code (149 atoms): 1,445 s on 16 vCPUs (Intel Xeon).", "r²SCAN relaxation in our DFT code (221 atoms): 1,010 s on 60 vCPUs (AMD EPYC).", "r²SCAN single point in our DFT code (221 atoms): 429 s on 60 vCPUs (AMD EPYC)."]}